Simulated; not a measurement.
{"material": "amorphous SiO₂/largely crystalline HfO₂ with an oxide layer of 75% V and 25% Be", "family": "dipole layers between amorphous silica and largely crystalline hafnia", "design": {"dopant": "Be", "codopant": "V", "share": 75}, "added_cations_1e14_per_cm2": {"Be": 1.81, "V": 5.44}, "method": "Learned potentials made this structure. NEP89 quenched the two films, and PET-MAD relaxed them, and then, with every mass set to 25 u, melted the middle of the stack at 5000 K, held it at 3200 K for 4.5 ps, cooled it to 1400 K in 9 ps and then to 100 K, and relaxed it. r²SCAN at 500 eV (PAW, Γ point, dipole correction) then relaxed it for up to 12 steps, towards 0.12 eV/Å. Atoms tagged 0 stayed where the potentials put them, and those tagged 2 moved as one body. The undoped stacks' and crystalline oxides' values were calculated beforehand in the DFT code, with the same PAW files. A threshold shift is the vacuum step of a blank, which is the same stack with a layer of HfO₂, less this stack's.", "check_against_measurements": "This method missed its check: for six elements, differences between mean shifts were 0.32 V off, where 0.25 was allowed and predicting no change gives 0.44. That supports a large change's direction, and not its size. The other quantities are unchecked. No measured shift was compared for Be. No measured shift was compared for V.", "limits": "There is no silicon channel, gate metal or fixed charge, and the layer was put at the interface by hand. The potentials have no explicit long-range electrostatics. PET-MAD's energies favour large dipoles more than r²SCAN's do, so it probably exaggerates differences between layers. The slab's free faces can set its gap. The melt's height is fixed by an assumed volume for each oxide, which the added thickness mostly repeats.", "note": "This is one small glass. Its step scatters from glass to glass by 0.6 to 1.2 V, depending on the layer, so only the mean of many is a prediction. A state's shares are as the DFT code divides it among the atoms, and another division would give other shares.", "zero_of_the_shifts": "The blank only adds HfO₂ to HfO₂, which should shift nothing, yet its vacuum step lies 0.26 ± 0.05 V from that of the stack with no layer, for an unknown cause. So the zero of these shifts is unsure by about that much, and those from the blank were mostly more negative than the measured ones.", "threshold_shift_of_all_cells_V": {"mean": 0.0, "standard_error": 0.072, "cells": 127, "mean_from_the_stack_with_no_layer": 0.265}, "r2SCAN": {"vacuum_step_hafnia_less_silica_eV": -1.088, "slab_gap_eV": 1.587, "highest_filled_state_shares": {"O": 0.96, "Si": 0.0, "Hf": 0.04, "V": 0.0, "Be": 0.0}, "lowest_empty_state_shares": {"O": 0.22, "Si": 0.0, "Hf": 0.03, "V": 0.74, "Be": 0.01}, "threshold_shift_V": -0.537, "largest_force_left_eV_per_angstrom": 0.076, "dopants": {"Be": {"effective_coordination_number": 2.94, "oxygen_bond_angstrom": 1.556, "share_of_its_oxygens_on_Si": 0.2, "share_of_its_oxygens_on_Hf": 0.6}, "V": {"effective_coordination_number": 3.99, "oxygen_bond_angstrom": 1.721, "share_of_its_oxygens_on_Si": 0.12, "share_of_its_oxygens_on_Hf": 0.75}}, "Si_O_Si_bridges": 44, "oxygens_on_one_Si": 8, "O_O_bonds": 0}, "structure_from_the_learned_potentials": {"cell_angstrom": [10.5, 10.5, 30.0], "elements": "O Si O O O O O O O O O O O Si Si Si O O Si Si O O O O Si Si O Si Si O Si O Si O O O O Si O Si Si O O O Si O O O O O Si O O O O O O O Si O Si O Si O O Si Si Si Si O O O O Hf O O O Hf O O O Hf O O Hf O O Hf Hf O O Hf O O O O Hf O O O O Hf Hf O Hf O Hf Hf O Hf O O O Hf O O Hf O O Hf O O O Hf Hf O Hf O O O O Hf Hf O O Hf O O O O O Hf O O O O V O O O O O O O O V O Be O O V O V O Be V O V O", "tags": "1001100011101111001100100000111001101100011111010110100111100001110011001211212221112211222111111221212222212112122211212211211122122112211122211111111111111111111111111", "positions_angstrom": [[8.076, 9.469, 12.1], [8.002, 7.991, 6.361], [7.133, 3.147, 7.732], [7.776, 6.824, 9.904], [1.308, 6.539, 10.98], [8.863, 3.274, 5.824], [6.727, 7.056, 5.974], [1.797, 2.548, 8.811], [0.845, 5.361, 13.383], [4.563, 4.364, 13.141], [3.339, 5.032, 11.042], [3.029, 1.208, 6.897], [0.383, 9.831, 12.226], [6.483, 9.85, 12.034], [8.881, 3.985, 11.015], [4.564, 3.895, 14.661], [7.755, 9.486, 5.7], [6.931, 1.698, 5.475], [4.756, 4.485, 11.548], [2.975, 5.32, 16.736], [6.109, 5.636, 8.107], [7.339, 0.576, 7.836], [10.236, 3.221, 10.595], [2.779, 5.827, 8.713], [5.842, 5.8, 6.52], [6.678, 1.872, 8.602], [9.803, 2.257, 8.28], [6.895, 0.259, 6.277], [4.036, 9.281, 10.054], [9.02, 1.266, 16.031], [0.204, 6.193, 12.145], [10.271, 7.116, 8.492], [10.006, 3.238, 6.962], [5.505, 7.666, 15.787], [2.095, 1.241, 12.725], [5.298, 10.439, 6.279], [5.798, 5.494, 10.812], [6.686, 2.227, 11.509], [10.113, 4.796, 7.407], [2.876, 5.554, 7.113], [8.895, 7.682, 9.151], [7.227, 1.696, 10.083], [7.906, 4.338, 9.761], [5.528, 9.55, 10.735], [9.6, 8.933, 11.79], [1.365, 8.518, 18.855], [8.03, 8.326, 7.946], [6.603, 6.278, 13.514], [1.516, 6.285, 6.528], [5.852, 8.976, 13.254], [1.556, 0.285, 11.57], [4.183, 9.732, 8.445], [7.913, 3.155, 12.063], [0.881, 2.665, 6.312], [4.234, 6.1, 6.39], [9.533, 8.728, 10.192], [3.953, 5.189, 15.446], [2.848, 10.059, 10.845], [2.757, 6.324, 10.244], [3.01, 3.944, 6.92], [10.464, 6.344, 7.068], [6.355, 4.455, 5.705], [4.367, 0.51, 7.483], [9.428, 5.332, 11.656], [0.677, 0.87, 10.32], [6.842, 5.556, 9.58], [2.219, 2.569, 7.231], [7.271, 3.165, 6.119], [0.372, 2.207, 9.514], [3.652, 7.695, 10.226], [9.401, 7.14, 6.062], [5.075, 1.674, 8.385], [9.765, 2.849, 19.825], [9.189, 10.145, 24.097], [2.238, 0.924, 17.933], [3.283, 4.002, 17.59], [5.689, 8.681, 22.703], [7.812, 3.493, 19.305], [2.189, 0.904, 22.517], [2.19, 3.43, 22.705], [7.44, 0.938, 24.472], [9.104, 6.964, 20.224], [0.451, 7.256, 20.953], [6.138, 3.694, 15.07], [7.438, 7.563, 22.993], [3.938, 6.189, 24.464], [6.982, 10.098, 20.434], [3.966, 3.586, 19.414], [2.19, 10.146, 24.098], [3.94, 8.997, 24.524], [9.187, 0.899, 22.514], [5.662, 8.55, 20.278], [7.588, 2.113, 20.921], [10.098, 0.333, 18.321], [3.382, 6.687, 17.611], [6.02, 7.891, 18.458], [5.78, 1.199, 20.227], [3.94, 0.939, 24.468], [2.19, 8.68, 22.706], [2.788, 8.234, 15.463], [5.69, 6.156, 22.512], [2.25, 6.659, 20.294], [3.939, 2.314, 22.998], [9.189, 3.424, 22.708], [5.689, 4.898, 24.094], [7.436, 3.749, 24.523], [3.938, 7.565, 22.995], [0.567, 1.135, 16.61], [7.438, 8.997, 24.52], [3.989, 1.147, 16.706], [7.348, 7.506, 20.903], [0.441, 3.746, 24.523], [3.939, 2.091, 20.884], [5.69, 10.148, 24.097], [9.191, 8.676, 22.705], [0.437, 6.187, 24.473], [9.089, 0.556, 20.262], [8.444, 5.315, 19.416], [9.193, 6.148, 22.512], [2.441, 0.769, 20.077], [2.184, 6.153, 22.514], [3.94, 3.748, 24.523], [9.319, 7.527, 17.995], [0.434, 4.339, 14.994], [0.439, 7.559, 22.998], [0.863, 5.258, 19.232], [7.469, 7.737, 17.12], [4.312, 10.174, 20.131], [0.44, 8.996, 24.525], [7.439, 6.19, 24.464], [6.071, 1.079, 16.217], [2.189, 4.897, 24.096], [7.438, 2.312, 22.998], [0.58, 0.626, 20.66], [3.382, 5.116, 20.355], [0.44, 2.311, 22.997], [5.689, 3.431, 22.703], [7.726, 9.718, 17.125], [5.912, 3.6, 19.71], [4.703, 1.725, 18.445], [5.692, 0.905, 22.516], [9.189, 4.896, 24.097], [0.437, 0.936, 24.469], [7.765, 3.315, 17.241], [1.929, 2.788, 19.69], [3.779, 2.506, 15.05], [7.609, 0.888, 16.925], [7.1, 5.767, 16.667], [1.457, 5.434, 16.247], [6.389, 0.932, 12.418], [7.958, 7.958, 15.091], [2.284, 0.393, 15.394], [3.875, 7.68, 20.829], [7.595, 1.344, 18.675], [9.386, 9.077, 19.809], [6.52, 7.682, 14.242], [0.483, 9.483, 16.462], [2.168, 1.564, 14.207], [4.177, 9.62, 17.15], [0.343, 3.13, 17.362], [0.588, 3.605, 18.994], [9.95, 7.562, 12.594], [4.009, 8.061, 16.588], [5.301, 3.002, 11.171], [1.796, 9.431, 15.643], [10.415, 9.02, 18.23], [0.999, 2.448, 14.928], [7.497, 4.34, 15.927], [8.968, 4.506, 15.068]]}, "structure_after_r2SCAN": {"cell_angstrom": [10.5, 10.5, 30.0], "elements": "O Si O O O O O O O O O O O Si Si Si O O Si Si O O O O Si Si O Si Si O Si O Si O O O O Si O Si Si O O O Si O O O O O Si O O O O O O O Si O Si O Si O O Si Si Si Si O O O O Hf O O O Hf O O O Hf O O Hf O O Hf Hf O O Hf O O O O Hf O O O O Hf Hf O Hf O Hf Hf O Hf O O O Hf O O Hf O O Hf O O O Hf Hf O Hf O O O O Hf Hf O O Hf O O O O O Hf O O O O V O O O O O O O O V O Be O O V O V O Be V O V O", "tags": "1001100011101111001100100000111001101100011111010110100111100001110011001211212221112211222111111221212222212112122211212211211122122112211122211111111111111111111111111", "positions_angstrom": [[8.081, 9.592, 12.038], [8.002, 7.991, 6.361], [7.133, 3.147, 7.732], [7.794, 6.836, 9.922], [1.275, 6.611, 10.904], [8.863, 3.274, 5.824], [6.727, 7.056, 5.974], [1.797, 2.548, 8.811], [0.962, 5.618, 13.363], [4.712, 4.786, 13.234], [3.344, 5.133, 11.102], [3.029, 1.208, 6.897], [0.381, 9.851, 12.194], [6.482, 9.926, 11.999], [8.896, 3.993, 11.032], [4.801, 4.469, 14.798], [7.755, 9.486, 5.7], [6.931, 1.698, 5.475], [4.778, 4.653, 11.634], [3.16, 5.959, 16.73], [6.109, 5.636, 8.107], [7.339, 0.576, 7.836], [10.222, 3.179, 10.608], [2.779, 5.827, 8.713], [5.842, 5.8, 6.52], [6.678, 1.872, 8.602], [9.803, 2.257, 8.28], [6.895, 0.259, 6.277], [4.032, 9.319, 10.052], [9.106, 1.901, 16.062], [0.208, 6.285, 12.105], [10.271, 7.116, 8.492], [10.006, 3.238, 6.962], [5.651, 8.34, 15.896], [1.954, 1.356, 12.649], [5.298, 10.439, 6.279], [5.818, 5.574, 10.806], [6.644, 2.305, 11.564], [10.113, 4.796, 7.407], [2.876, 5.554, 7.113], [8.895, 7.682, 9.151], [7.128, 1.767, 10.116], [7.921, 4.361, 9.777], [5.525, 9.612, 10.711], [9.579, 9.001, 11.732], [1.51, 9.191, 18.906], [8.03, 8.326, 7.946], [6.849, 6.5, 13.967], [1.516, 6.285, 6.528], [5.88, 9.007, 13.193], [1.526, 0.313, 11.519], [4.183, 9.732, 8.445], [7.91, 3.194, 12.081], [0.881, 2.665, 6.312], [4.234, 6.1, 6.39], [9.516, 8.786, 10.14], [4.273, 5.822, 15.551], [2.868, 10.119, 10.865], [2.745, 6.372, 10.231], [3.01, 3.944, 6.92], [10.464, 6.344, 7.068], [6.355, 4.455, 5.705], [4.367, 0.51, 7.483], [9.493, 5.31, 11.687], [0.656, 0.822, 10.237], [6.857, 5.576, 9.572], [2.219, 2.569, 7.231], [7.271, 3.165, 6.119], [0.368, 2.2, 9.501], [3.637, 7.741, 10.22], [9.401, 7.14, 6.062], [5.075, 1.674, 8.385], [9.973, 3.53, 19.723], [9.376, 10.936, 24.155], [2.315, 1.58, 17.95], [3.337, 4.695, 17.684], [5.876, 9.473, 22.762], [8.004, 4.216, 19.33], [2.376, 1.696, 22.575], [2.377, 4.221, 22.763], [7.626, 1.73, 24.531], [9.278, 7.676, 20.351], [0.647, 7.968, 21.01], [6.372, 4.199, 15.182], [7.625, 8.354, 23.051], [4.124, 6.98, 24.523], [7.162, 10.852, 20.48], [4.136, 4.318, 19.459], [2.376, 10.938, 24.156], [4.127, 9.788, 24.583], [9.374, 1.69, 22.572], [5.845, 9.292, 20.365], [7.798, 2.873, 20.958], [10.198, 0.989, 18.356], [3.519, 7.324, 17.638], [6.167, 8.577, 18.563], [5.956, 1.957, 20.293], [4.126, 1.73, 24.526], [2.376, 9.471, 22.764], [2.906, 8.82, 15.494], [5.877, 6.947, 22.57], [2.446, 7.37, 20.375], [4.126, 3.105, 23.056], [9.376, 4.216, 22.767], [5.876, 5.689, 24.152], [7.623, 4.54, 24.582], [4.124, 8.356, 23.053], [0.652, 1.708, 16.627], [7.625, 9.788, 24.578], [4.08, 1.774, 16.79], [7.531, 8.276, 20.978], [0.627, 4.537, 24.582], [4.115, 2.861, 20.951], [5.877, 10.939, 24.155], [9.378, 9.467, 22.764], [0.623, 6.978, 24.532], [9.282, 1.271, 20.313], [8.598, 6.02, 19.581], [9.379, 6.94, 22.571], [2.645, 1.496, 20.116], [2.37, 6.944, 22.573], [4.126, 4.539, 24.581], [9.457, 8.173, 18.128], [0.59, 4.792, 15.08], [0.625, 8.351, 23.057], [1.014, 5.916, 19.228], [7.605, 8.364, 17.241], [4.499, 10.915, 20.244], [0.626, 9.787, 24.583], [7.625, 6.981, 24.523], [6.177, 1.633, 16.326], [2.376, 5.688, 24.155], [7.625, 3.103, 23.057], [0.775, 1.322, 20.669], [3.552, 5.818, 20.443], [0.626, 3.102, 23.056], [5.876, 4.222, 22.761], [7.918, 10.324, 17.204], [6.085, 4.244, 19.674], [4.73, 2.386, 18.532], [5.878, 1.696, 22.574], [9.376, 5.688, 24.155], [0.624, 1.728, 24.527], [8.071, 4.063, 17.284], [2.108, 3.486, 19.723], [3.976, 3.181, 15.32], [7.732, 1.488, 16.997], [7.204, 6.41, 16.779], [1.695, 6.048, 16.113], [6.355, 0.987, 12.441], [8.102, 8.521, 15.176], [2.324, 0.928, 15.384], [4.04, 8.42, 20.881], [7.698, 2.045, 18.693], [9.574, 9.782, 19.906], [6.687, 8.028, 14.404], [0.566, 10.049, 16.526], [1.886, 1.79, 14.079], [4.2, 10.22, 17.278], [0.579, 3.782, 17.253], [0.814, 4.282, 18.918], [9.861, 7.611, 12.511], [4.115, 8.695, 16.638], [5.258, 3.121, 11.37], [1.88, 9.976, 15.699], [10.544, 9.669, 18.308], [0.97, 2.863, 14.804], [7.683, 5.03, 15.962], [9.166, 5.207, 15.125]]}, "run_times": ["melt and quench of 2 cells with the learned potential PET-MAD, 64 runs (169 atoms): 3,076 to 5,686 s each on 4 vCPUs (AMD EPYC, Intel Xeon).", "r²SCAN relaxation, 127 runs (169 atoms): 107 to 1,197 s each on 16 vCPUs (AMD EPYC, Intel Xeon).", "HSE06 single point, 4 runs (169 atoms): 589 to 665 s each on 16 vCPUs (AMD EPYC)."]}